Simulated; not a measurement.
{"formula": "K2ReH9", "space_group": "P-62m", "property": "relaxed structure and ground state", "method": {"name": "vdW-DF-cx", "program": "VASP 6.6.1", "in_general": "The crystal is relaxed with density functional theory in VASP, a plane-wave PAW code, using vdW-DF-cx, a nonlocal van der Waals functional, with spin. DFT starts from a learned potential's guess (PET-MAD or PET-OMat) where that lies near the starting structure, and from the starting structure too where the guess goes far. A few collinear magnetic orders are tried wherever a moment survives, and the relaxation keeps the starting symmetry unless such an order lowers it. All this is at 0 K, for perfectly ordered crystals, without zero-point energy, spin–orbit coupling or a Hubbard U. VASP gives the energies, forces and stresses, and our own optimiser moves the atoms and the cell, with the stress corrected for the finite cutoff."}, "values": {"volume_Å3_per_atom": 11.87, "density_g_per_cm3": 3.19, "formation_energy_eV_per_atom": -0.268, "band_gap_eV": 5.17, "least_direct_gap_eV": 5.27, "magnetic_order": "none"}, "structure": {"cell": {"a": 9.468, "c": 5.506}, "sites": [["K", "3f", 0.4082, 0, 0], ["K", "3g", 0.737, 0, 0.5], ["Re", "1a", 0, 0, 0], ["Re", "2d", "1/3", "2/3", 0.5], ["H", "3f", 0.8219, 0, 0], ["H", "6i", 0.1284, 0, 0.2173], ["H", "6k", 0.1413, 0.5078, 0.5], ["H", "12l", 0.2217, 0.6907, 0.2759]], "relaxed_in": "vdW-DF-cx", "starting_structure": "a measured one from the Crystallography Open Database", "before_relaxation": {"space_group": "P-62m", "cell": {"a": 9.599, "c": 5.549}, "sites": [["K", "3f", 0.4124, 0, 0], ["K", "3g", 0.7373, 0, 0.5], ["Re", "1a", 0, 0, 0], ["Re", "2d", "1/3", "2/3", 0.5], ["H", "3f", 0.825, 0, 0], ["H", "6i", 0.1288, 0, 0.2077], ["H", "6k", 0.1442, 0.5127, 0.5], ["H", "12l", 0.2238, 0.6916, 0.2805]]}}, "measured": ["Measured at an unlisted temperature: a = 9.599 Å and c = 5.549 Å (Bronger et al., Zeitschrift für anorganische und allgemeine Chemie 625, 1143, 1999; COD 1520899). The relaxed volume is 3.5% smaller. In the measured cell, the relaxed fractional coordinates put every atom within 0.06 Å of its measured place."], "notes_on_the_results": {"notes": ["Relaxed K₂ReH₉: space group P-62m, 36 atoms in the primitive cell, 11.87 Å³ per atom, 3.19 g/cm³", "Neighbours: K1 has 14 H at 2.87 to 3.00 Å. K2 has 14 H at 2.65 to 3.07 Å. Re1 and Re2 have 9 H at 1.68 to 1.71 Å [ReH₉ tricapped trigonal prism]. H1 has 1 Re at 1.69 Å and 2 K at 2.87 Å. H2 and H4 have 1 Re at 1.71 Å and 3 K at 2.65 to 2.97 Å. H3 has 1 Re at 1.68 Å and 4 K (2 at 3.00, 1 at 3.06 and 1 at 3.07 Å). The shortest K–Re distance is 3.54 Å.", "Formation energy: −0.268 eV per atom, from bcc K (space group Im-3m), hcp Re (space group P6_3/mmc) and H₂ molecules.", "Magnetism: no moments survive from a start with parallel spins.", "Band gap (vdW-DF-cx): 5.17 eV, indirect, from H to K. The least direct gap is 5.27 eV, at H."]}, "run_times": {"this_calculation": ["The learned potential PET-MAD, first guess at the structure, which DFT may not use (36 atoms): 11 s on 4 vCPUs (AMD EPYC).", "VASP, vdW-DF-cx single point, 2 runs (36 atoms): 91 s (96 k-points) and 1.8 min (16 k-points, spin-polarised, light settings) on 32 vCPUs.", "The learned potential PET-OMat, finite-difference Hessian to precondition DFT's relaxation (36 atoms): 11 s on 4 vCPUs (AMD EPYC).", "VASP, vdW-DF-cx relaxation (36 atoms, 16 k-points, 3 steps): 8.1 min on 32 vCPUs (Intel Xeon).", "VASP, vdW-DF-cx single point with band energies (36 atoms, 36 k-points, bands at 71 k-points): 3.3 min on 32 vCPUs (AMD EPYC).", "Together these used 7.9 vCPU-hours."]}}